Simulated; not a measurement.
{"formula": "BPO4", "space_group": "I-4", "property": "the gap in a hybrid whose share of exact exchange follows the crystal's screening", "method": {"name": "a dielectric-dependent hybrid, starting from the crystal as relaxed in r²SCAN", "program": "dft", "run_in": "DD-r²SCANH", "in_general": "DD-r²SCANH is r²SCAN with a share 1/ε∞ of exact exchange at every range. Elements beyond Ni bring spin–orbit coupling, except beside some lanthanides. Zero-point motion, narrowing wide gaps by up to 1 eV, is omitted. Allowing for both, over 39 solids (Riemelmoser et al., 2026, Nat. Commun. 17, 8323) its mean error was 0.1 eV for gaps under 4.5 eV and 0.4 above. HSE06 rivals it only below 2 eV. The DFT code gives the permittivity and the levels, and our own scripts find the band edges among them.", "caveats": ["This hybrid has no fitted number, but its authors chose r²SCAN as its base by agreement with measured band gaps, and this crystal may have been among those compared."]}, "notes": ["The DFT code calculated the crystal as relaxed in r²SCAN, with no atom moved, in the dielectric-dependent hybrid DD-r²SCANH, which here is r²SCAN with 39.5% exact exchange at every range."], "structure": {"cell": {"a": 4.352, "c": 6.659}, "sites": [["B", "2a", 0, 0, 0], ["P", "2c", 0, 0.5, 0.25], ["O", "8g", 0.1387, 0.2414, 0.1231]], "relaxed_in": "r²SCAN", "starting_structure": "a measured one from the Crystallography Open Database"}, "values": {"band_gap_by_DD-r²SCANH_in_eV": 12.11, "excess_of_the_least_direct_gap_over_the_band_gap_by_DD-r²SCANH_in_eV": 0.25, "electronic_permittivity_by_r²SCAN": 2.53}, "notes_on_the_results": {"notes": ["That share is the inverse of the electronic permittivity, which by perturbation theory in r²SCAN is 2.53, the mean of the principal values 2.52, 2.52 and 2.54.", "Band gap in DD-r²SCANH, without spin–orbit coupling: 12.11 eV, indirect, from the zone-boundary point k = (0, 0, 1) to Γ. The least direct gap is 12.36 eV, at Γ. Here k is in the reciprocal axes of the conventional cell.", "DD-r²SCANH tends to overestimate gaps over 10 eV. In four solids to which it gives 13 to 23 eV, it lies 0.2 to 1.7 eV above the measured gaps, or 0.2 to 1.5 with zero-point motion allowed for (Riemelmoser et al., 2026, Nat. Commun. 17, 8323)."]}, "run_times": {"this_calculation": ["r²SCAN DFPT permittivity and Born charges with their ground state (6 atoms, 144 k-points): 19 s on 4 vCPUs (AMD EPYC).", "r²SCAN-based global hybrid single point with band energies (6 atoms, 75 k-points, bands at 6 k-points): 9 s on 16 vCPUs (AMD EPYC).", "Together these used 3.7 vCPU-minutes."]}}